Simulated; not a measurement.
{"formula": "Th2TaNbN6", "space_group": "P2_1/c", "property": "electric field gradients and quadrupole couplings", "method": {"name": "r²SCAN", "program": "dft", "known_error": "In our tests on 74 crystals, 83 quadrupole couplings of various elements lay typically 10% from the measured ones, and within 25% four times in five, though small ones can be far off."}, "notes": ["The gradients are for atoms at rest. Vzz is the tensor's principal value of largest size. A coupling is the size of eQVzz/h, for the isotope's tabulated quadrupole moment Q (Stone, IAEA, INDC(NDS)-0833, 2021). A site's number counts its element's sites in the structure's order.", "Spin–orbit coupling is left out, which can move the gradients at and beside Th and Ta. In our tests it moved some heavy elements' by next to nothing, and Bi's in Bi₂Se₃ by over half.", "We haven't compared a gradient at Th with measurement, so the known error doesn't cover it."], "caution": "Some of these results are doubtful; see the notes after them.", "structure": {"cell": {"a": 5.677, "b": 5.748, "c": 9.843, "beta": 125.2}, "sites": [["Th", "4e", 0.2556, 0.042, 0.7501], ["Ta", "2a", 0, 0, 0], ["Nb", "2d", 0.5, 0, 0.5], ["N", "4e", 0.1585, 0.0257, 0.2496], ["N", "4e", 0.2502, 0.7015, 0.0475], ["N", "4e", 0.3439, 0.2005, 0.0476]], "relaxed_in": "r²SCAN", "starting_structure": "a calculated one from the Alexandria database"}, "values": {"sites": {"Th": {"Vzz_1e21_V_per_m2": -30.3, "asymmetry": 0.43, "isotope": "229Th", "quadrupole_coupling_size_MHz": 2276, "highest_NQR_line_MHz": 660}, "Ta": {"Vzz_1e21_V_per_m2": 7.96, "asymmetry": 0.84, "isotope": "181Ta", "quadrupole_coupling_size_MHz": 610, "highest_NQR_line_MHz": 121}, "Nb": {"Vzz_1e21_V_per_m2": 3.07, "asymmetry": 0.86, "Vzz_axis": "at 77° to its shortest bond (to N)", "isotope": "93Nb", "quadrupole_coupling_size_MHz": 23.7, "highest_NQR_line_MHz": 3.71}, "N1": {"Vzz_1e21_V_per_m2": 1.63, "asymmetry": 0.75, "isotope": "14N", "quadrupole_coupling_size_MHz": 0.807, "highest_NQR_line_MHz": 0.756}, "N2": {"Vzz_1e21_V_per_m2": 2.37, "asymmetry": 0.5, "isotope": "14N", "quadrupole_coupling_size_MHz": 1.17, "highest_NQR_line_MHz": 1.03}, "N3": {"Vzz_1e21_V_per_m2": 2.38, "asymmetry": 0.51, "isotope": "14N", "quadrupole_coupling_size_MHz": 1.17, "highest_NQR_line_MHz": 1.03}}}, "ground_state": {"method": "r²SCAN", "program": "dft", "energy_above_hull_meV_per_atom": 6, "magnetic_order": "none"}, "notes_on_the_results": {"notes": ["By Löwdin's projections, Nb's d orbitals hold 3.36 electrons, and dxy + dx²−y² − (dxz + dyz)/2 − dz² is +0.03, with z along the axis of Vzz. These counts move charge from anions to cations, so they compare only between sites with like neighbours, and to about 0.03 electron. A positive imbalance makes Vzz more positive, but uneven p orbitals, which aren't counted, often outweigh it.", "Where the asymmetry is near 1, Vzz's sign and axis say little.", "The remaining notes are on the crystal's structure and ground state.", "At its size, the gap in r²SCAN is typically 20 to 40% too narrow, by our tests, and can be under half the real one."]}, "run_times": {"this_property": ["r²SCAN single point with electric field gradients (20 atoms, 150 k-points): 5 s on 16 vCPUs (AMD EPYC).", "r²SCAN single point (20 atoms, 150 k-points): 21 s on 16 vCPUs (Intel Xeon).", "Together these used 6.9 vCPU-minutes."]}}